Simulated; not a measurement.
{"formula": "CuAl2CrTi2S8", "space_group": "Cm", "property": "band gap", "method": {"name": "HSE06, without phonons or spin–orbit coupling", "program": "dft", "known_error": "In our tests on 44 magnetic insulators of 3d metals, HSE06 missed the measured gap, mostly an edge of absorption, by 0.7 eV on average, and was usually too wide."}, "notes": ["Whether the gap is direct is judged in the zone of the magnetic cell, which is twice as large as the crystal's primitive cell and folds its bands.", "HSE06 can open a false gap in a magnetic chalcogenide, pnictide or intermetallic compound of V, Cr, Fe, Co or Ni that is really a metal, or make a real gap far too wide: in one of our tests three times the measured one.", "The remaining notes are on the crystal's structure and ground state.", "r²SCAN can give a metal moments that are too large, or that the real one lacks, and can choose the wrong order."], "caution": "The crystal's structure or ground state is in some doubt; see the notes after the results.", "structure": {"cell": {"a": 12.232, "b": 6.979, "c": 7.165, "beta": 124.82}, "sites": [["Cu", "2a", 0, 0, 0], ["Al", "2a", 0.2568, 0, 0.7612], ["Al", "2a", 0.6233, 0, 0.8801], ["Cr", "2a", 0.6273, 0, 0.3699], ["Ti", "4b", 0.3657, 0.2808, 0.3686], ["S", "2a", 0.3811, 0, 0.6169], ["S", "2a", 0.3822, 0, 0.1485], ["S", "2a", 0.8608, 0, 0.1102], ["S", "2a", 0.8636, 0, 0.6192], ["S", "4b", 0.1174, 0.2619, 0.6189], ["S", "4b", 0.1265, 0.2668, 0.1263]], "relaxed_in": "r²SCAN", "starting_structure": "a calculated one from the Materials Project"}, "values": {"band_gap_eV": 1.18, "gap_type": "indirect", "least_direct_gap_eV": 1.42}, "ground_state": {"method": "r²SCAN", "program": "dft", "energy_above_hull_meV_per_atom": 28, "band_gap_eV": 0.0, "magnetic_order": "antiferromagnetic"}, "notes_on_the_results": {"notes": ["The structure was relaxed as a metal's, since r²SCAN leaves it no gap.", "The remaining notes are on the crystal's structure and ground state.", "The ground state's bands, in r²SCAN, touch or overlap only slightly, and that functional can close a real gap."]}, "run_times": {"this_property": ["HSE06 single point with band energies (28 atoms, 36 k-points, bands at 8 k-points, spin-polarised): 4.6 min on 32 vCPUs (AMD EPYC)."]}}